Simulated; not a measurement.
{"formula": "YCoSi", "space_group": "Pnma", "property": "altermagnetism and spin splitting", "method": {"name": "r²SCAN", "program": "The DFT code and BoltzTraP2 26.3.1", "known_error": "Its classing of a given order agreed with a second analysis for all 137 antiferromagnets in our tests, and r²SCAN overstated the largest splitting by 40% in the one metal that we set against photoemission (Yang et al., arXiv:2405.12575)."}, "notes": ["The remaining notes are on the crystal's structure and ground state.", "r²SCAN puts the magnetic metals Cr, Fe and Co too low in energy beside many of their compounds, so one that has been made can seem unstable, most of all where that element is among its competing phases.", "r²SCAN can give a metal moments that are too large, or that the real one lacks, and can choose the wrong order."], "caution": "The crystal's structure or ground state is in some doubt; see the notes after the results.", "values": {"is_altermagnet": true, "largest_spin_moment_within_a_sphere_μB": 1.09, "wave_type": "d", "mean_splitting_in_the_top_1_eV_of_filled_states_eV": 0.041, "mean_splitting_in_the_bottom_1_eV_of_empty_states_eV": 0.06, "largest_splitting_in_those_filled_states_eV": 0.238, "largest_spin_polarisation_of_a_current_percent": 18, "is_clearly_below_other_sorts_of_order": false, "best_other_order_less_best_altermagnet_meV_per_magnetic_atom": 0.9}, "structure": {"cell": {"a": 6.907, "b": 4.207, "c": 6.933}, "sites": [["Y", "4c", 0.0192, 0.25, 0.193], ["Co", "4c", 0.3473, 0.25, 0.9311], ["Si", "4c", 0.194, 0.25, 0.603]], "relaxed_in": "r²SCAN", "starting_structure": "a calculated one from the Materials Project"}, "ground_state": {"method": "r²SCAN", "program": "dft", "energy_above_hull_meV_per_atom": 51, "magnetic_order": "antiferromagnetic"}, "notes_on_the_results": {"notes": ["In the calculated order, spins are parallel out to 4.21 Å, and opposed in all of the Co–Co pairs at 4.27 Å and in none at 5.33 Å. The real crystal's pattern can be another.", "It is an altermagnet, of d-wave type. No translation or inversion takes one spin's atoms to the other's, but a twofold screw rotation does. So the two spins' bands are split, with a sign that changes across two surfaces through Γ. Of the orders that were searched, the best that isn't an altermagnet lies within 4 meV per Co of it, which is too close to rank. An order that alternates from cell to cell is no altermagnet. For each of the 7 distinct ways to double the cell, the one that is most like this order was also run, with no atom moved from this order's own relaxed structure. The lowest of those, which alternates across the (011) planes, lies 15 meV per Co higher. The energy that is given for the best other order counts the lowest of the doubled cells too.", "The splittings leave out spin–orbit coupling, and are between each band and the same band of the other spin at its k-point. A mean splitting is over a mesh of 1,009 k-points that is skewed to keep off the planes where symmetry allows no splitting. The largest splitting found in the top 1 eV of the filled states is 0.24 eV, between −0.62 and −0.39 eV from the Fermi level, at a point near k = (0.28, 0.25, 0.11). Bands are paired in order of energy, which understates a splitting where they cross. By BoltzTraP2, at 300 K and with one relaxation time for both spins, a current is polarised by up to 18%, one way roughly along [1 0 1] and the other way roughly along [1 0 −1]. Here k is in the reciprocal axes of the conventional cell.", "The remaining notes are on the crystal's structure and ground state.", "The crystal lies 51 meV per atom above another structure of this formula, one built by analogy with a form of TbCoSi, in space group P4/nmm."]}, "run_times": {"this_property": ["r²SCAN single point with band energies (12 atoms, 432 k-points, bands at 504 k-points, spin-polarised): 84 s on 16 vCPUs (Intel Xeon).", "BoltzTraP2, band interpolation and Boltzmann transport for one spin (12 atoms, 7 bands, 275 irreducible k-points): 3 s on 16 vCPUs (AMD EPYC).", "r²SCAN single point, 8 runs (spin-polarised): from 17 s to 75 s (both of those: 24 atoms, 96 k-points) on 16 vCPUs, summing to 5.3 min.", "Together these used 1.8 vCPU-hours."]}}